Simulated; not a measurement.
{"formula": "YRhZn", "space_group": "Pnma", "property": "orbital make-up of the electronic states", "method": {"name": "r²SCAN, with Löwdin's projections of the states", "program": "our DFT code", "known_error": "In our tests on 61 crystals, our DFT code and VASP agreed within 0.05 eV on a centre and 1 point on a share nine times in ten, but another choice of orbitals often changes a share by 10 to 60% of itself, and typically moves a centre by 0.1 eV, or by 0.3 for an early metal's d and 0.7 for a metal's p."}, "notes": ["Our DFT code projects the states on free atoms' orbitals, made orthogonal by Löwdin's method, and our own script averages over energy, so counts and shares are approximate.", "A shell's centre is the mean energy of the middle 80% of its filled states, over all its element's atoms, and its marks are the means around their 10% and 90% points. Its count includes its share of the bonds, so a formally empty shell has one too.", "In our tests against measurement (in arXiv:1505.05245 and arXiv:2007.11150), r²SCAN put the d states of Zn and Cd 1.6 to 3.2 eV too high.", "Energies are from the Fermi level, and states are counted down to −12 eV, or −17 for Y 4d and Zn 3d. A shell may have gaps between its marks, so its centre is a mean and needn't be a level. Weight in a distant band can pull a mark far out, and the centre too.", "Densities of states are of both spins, and are converged to about 5%, except beside narrow peaks and in dips. Those at the Fermi level are averaged over about 0.1 eV, so beside a steep edge they take in its tail.", "The rest of the states lies in shells that aren't named, such as most elements' outer s, or in no orbital, as between the atoms. Most metals' empty p shells aren't projected on, so their neighbours' counts and shares take in part of that weight.", "The d shell of Y is wide enough to take in part of the neighbours' states, so its weight in the filled states and at the Fermi level can be too high."], "caution": "The crystal's structure or ground state is in some doubt; see the notes after the results.", "values": {"filled_shells": {"Y 4d": {"electrons_per_atom": 2.1, "centre_eV": -2.47, "lower_mark_eV": -5.1, "upper_mark_eV": -0.5}, "Rh 4d": {"electrons_per_atom": 8.7, "centre_eV": -2.37, "lower_mark_eV": -3.7, "upper_mark_eV": -1.4}, "Zn 3d": {"electrons_per_atom": 10.0, "centre_eV": -7.25, "lower_mark_eV": -7.4, "upper_mark_eV": -7.1}}, "states_at_the_fermi_level_per_eV_per_atom": 0.48, "mean_states_per_eV_per_atom_in_ranges_from_the_fermi_level": {"−1.5 to 0 eV": 0.45, "−0.3 to 0 eV": 0.43, "0 to 0.3 eV": 0.54, "0 to 1.5 eV": 0.61}, "shares_at_the_fermi_level_percent": {"Y 4d": 42, "Rh 4d": 22, "Zn 3d": 1, "the rest": 36}, "states_at_the_fermi_level_per_eV_per_atom_of_its_element": {"Y 4d": 0.6, "Rh 4d": 0.32, "Zn 3d": 0.009}}, "structure": {"cell": {"a": 6.912, "b": 4.056, "c": 7.993}, "sites": [["Y", "4c", 0.0347, 0.25, 0.1859], ["Rh", "4c", 0.2605, 0.25, 0.8801], ["Zn", "4c", 0.1409, 0.25, 0.5652]], "relaxed_in": "r²SCAN", "starting_structure": "a calculated one from the Materials Project"}, "ground_state": {"method": "r²SCAN", "program": "our DFT code", "energy_above_hull_meV_per_atom": 0, "magnetic_order": "none"}, "notes_on_the_results": {"notes": ["Within 1.5 eV of the Fermi level the density of states, per eV and atom and averaged over about 0.1 eV, is highest (0.97) at +1.40 eV. Within 1.5 eV of the Fermi level it is lowest (0.30) at −0.70 eV.", "The remaining notes are on the crystal's structure and ground state.", "Learned potentials relaxed some other structures of this formula and put them higher, and DFT didn't calculate them, so one may still be lower."]}, "run_times": {"this_property": ["Our DFT code, r²SCAN single point with density of states (12 atoms, 225 k-points, 1,440-point k-mesh for the density of states): 30 s on 16 vCPUs (AMD EPYC)."]}}